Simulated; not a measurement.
{"formula": "ThSiS", "space_group": "I4/mmm", "property": "Seebeck coefficient against doping and temperature", "of": {"carriers": "holes"}, "method": {"name": "Boltzmann equation at a constant relaxation time, on r²SCAN's bands with spin–orbit coupling", "program": "The DFT code and BoltzTraP2 26.3.1", "known_error": "In our tests on six undoped semimetals at 300 K, it had the wrong sign in four, and missed the measured coefficients by 9 to 177 μV/K. In later tests with the DFT code on ScAs and WSi₂, whose bands overlap by over 1 eV, it had the right signs, and missed their small coefficients by up to 7 μV/K. Our only test on a doped crystal whose bands overlap by over 0.1 eV in r²SCAN was Cu₃SbSe₄, which is really a semiconductor, and there it missed measured coefficients by up to 340 μV/K."}, "notes": ["BoltzTraP2 interpolated the bands from 762 k-points that symmetry leaves distinct, and misses further points near the edges by about 9 meV.", "Each mass is that of one parabolic band with as many holes and the same conductivity or Seebeck coefficient. Those are of the holes alone, and count the undoped crystal's own among them.", "While one sign of carrier conducts, the coefficient depends on how the relaxation time changes with energy, and not on its length. The second set of values has scattering in proportion to the density of states, which in doped crystals missed measurements by more, nearly always falling short, and sometimes had the wrong sign. Among undoped semimetals it had the measured sign in CoSi, NbP, NbAs, TaAs and ScAs, but on r²SCAN's bands not in Fe₂VAl.", "Doping only moves the Fermi level in the static crystal's bands, which is crude at 10²¹ per cm³. Phonon drag and polarons are left out, and whether the crystal can be so doped or so heated isn't calculated.", "The remaining notes are on the crystal's structure and ground state.", "A real form can lie above another if it is made at high pressure or temperature. DFT can also misrank two forms, as r²SCAN puts rutile above anatase, and hcp Co above bcc."], "caution": "Some of these results are doubtful; see the notes after them.", "structure": {"cell": {"a": 3.91, "c": 17.223}, "sites": [["Th", "4e", 0, 0, 0.137], ["Si", "4c", 0, 0.5, 0], ["S", "4e", 0, 0, 0.3117]], "relaxed_in": "r²SCAN", "starting_structure": "a calculated one from the Materials Project"}, "values": {"net_doping_per_cm3": [1e+18, 1e+19, 1e+20, 1e+21], "seebeck_coefficient_microvolt_per_K": {"300 K": [51, 50, 49, 25], "600 K": [61, 61, 62, 40], "900 K": [47, 47, 49, 44]}, "seebeck_coefficient_with_scattering_by_density_of_states_microvolt_per_K": {"300 K": [27, 27, 25, 30], "600 K": [40, 40, 41, 40], "900 K": [43, 44, 45, 45]}, "seebeck_coefficient_by_axis_microvolt_per_K": {"a": {"300 K": [53, 53, 51, 26], "600 K": [63, 64, 64, 41], "900 K": [49, 49, 52, 45]}, "c": {"300 K": [-8, -8, -8, -8], "600 K": [-16, -16, -16, -16], "900 K": [-23, -23, -23, -24]}}, "conductivity_over_relaxation_time_1e18_per_ohm_m_s": {"300 K": [200, 210, 220, 370], "600 K": [220, 220, 230, 350], "900 K": [240, 240, 250, 330]}, "conductivity_over_relaxation_time_by_axis_1e18_per_ohm_m_s": {"a": {"300 K": [290, 300, 320, 550], "600 K": [310, 310, 330, 520], "900 K": [350, 350, 360, 490]}, "c": {"300 K": [23, 23, 22, 21], "600 K": [23, 23, 23, 20], "900 K": [23, 23, 23, 21]}}, "undoped_seebeck_coefficient_microvolt_per_K": {"300 K": 51, "600 K": 61, "900 K": 46}, "undoped_seebeck_coefficient_with_scattering_by_density_of_states_microvolt_per_K": {"300 K": 27, "600 K": 40, "900 K": 43}, "undoped_seebeck_coefficient_by_axis_microvolt_per_K": {"a": {"300 K": 53, "600 K": 63, "900 K": 49}, "c": {"300 K": -8, "600 K": -16, "900 K": -23}}, "undoped_conductivity_over_relaxation_time_1e18_per_ohm_m_s": {"300 K": 200, "600 K": 210, "900 K": 240}, "undoped_conductivity_over_relaxation_time_by_axis_1e18_per_ohm_m_s": {"a": {"300 K": 290, "600 K": 310, "900 K": 350}, "c": {"300 K": 23, "600 K": 23, "900 K": 23}}, "undoped_carriers_of_each_sign_per_cm3": {"300 K": 3.9e+20, "600 K": 4.7e+20, "900 K": 5.9e+20}, "fermi_level_below_the_valence_band_top_eV": {"300 K": [0.12, 0.12, 0.14, 0.23], "600 K": [0.11, 0.12, 0.13, 0.23], "900 K": [0.11, 0.11, 0.12, 0.23]}, "conductivity_mass_in_electron_masses": {"300 K": [0.065, 0.065, 0.069, 0.099], "600 K": [0.08, 0.08, 0.082, 0.11], "900 K": [0.097, 0.097, 0.099, 0.12]}, "seebeck_mass_in_electron_masses": {"300 K": [1.4, 1.4, 1.4, 1.1], "600 K": [1.3, 1.3, 1.3, 0.97], "900 K": [1.1, 1.1, 1.1, 0.89]}, "highest_power_factor_over_relaxation_time_1e10_W_per_m_K2_s": {"300 K": 53, "600 K": 92, "900 K": 77}, "doping_at_that_power_factor_per_cm3": {"300 K": 1e+20, "600 K": 3e+20, "900 K": 6e+20}, "seebeck_coefficient_at_that_power_factor_microvolt_per_K": {"300 K": 48, "600 K": 59, "900 K": 51}, "overlap_of_these_bands_eV": 0.67}, "ground_state": {"method": "r²SCAN", "program": "dft", "energy_above_hull_meV_per_atom": 8, "magnetic_order": "none"}, "notes_on_the_results": {"notes": ["The undoped crystal's own electrons and holes change the coefficient by 10 μV/K or more up to 10²¹ per cm³ at 300 K, up to 10²¹ at 600 K and up to 10²¹ at 900 K, and the second set's often at heavier doping and lower temperature too. Those values hang on the overlap, and on giving electrons and holes the same relaxation time. r²SCAN can close a real gap. HSE06 gives these bands no gap.", "The bands have an overlap of 0.67 eV, against an overlap of 0.67 eV without spin–orbit coupling. A narrow gap or an overlap can change much with the method, and these results with it. r²SCAN puts empty f bands too low and filled ones too high, so these results would be unreliable if the narrow f bands of Th lay near a band edge, which this calculation doesn't tell.", "Within 0.3 eV of their top, the valence bands have maxima at a point near k = (0.22, 0.21, 0.18) (4 valleys), at a point near k = (0.22, 0.22, 0.58) (8 valleys, 0.01 eV lower) and at a point near k = (0.48, 0.05, 0.68) (8 valleys, 0.15 eV lower). Here k is in the reciprocal axes of the conventional cell. Valleys with a barrier of under 15 meV between them count as one.", "If the real crystal has a gap, even HSE06 may leave it too narrow or closed, since the structure was relaxed without one, which can move the bonds that set it.", "The undoped values hang on the overlap, and the coefficient above all on the assumption that electrons and holes have the same relaxation time.", "The values without an axis are for grains of all orientations side by side. It can conduct under 5% as well along c as it does at best, so the coefficient there is of little use, and a few carriers of the other sign can set it.", "The highest power factor is sought among the dopings of 10¹⁷ to 10²¹ per cm³ that give the coefficient the carriers' own sign, and leave the Fermi level within 0.5 eV of the overlap. At 300, 600 and 900 K its coefficient is under 100 μV/K in size, so the carriers' own conduction of heat would leave a poor thermoelectric.", "The remaining notes are on the crystal's structure and ground state.", "The crystal lies 8 meV per atom above another structure of this formula, one from our own calculations in space group Imm2."]}, "run_times": {"this_property": ["r²SCAN+SOC single point with band energies, 4 runs (6 atoms, 512 k-points): from 9 s (bands at 48 k-points) to 49 s (bands at 273 k-points) on 16 vCPUs, summing to 1.8 min.", "BoltzTraP2, band interpolation and Boltzmann transport (6 atoms, 7 bands, 762 irreducible k-points): 32 s on 4 vCPUs (AMD EPYC).", "BoltzTraP2, band interpolation and search for valleys (6 atoms, 7 bands, 762 irreducible k-points): 26 s on 4 vCPUs (AMD EPYC).", "Together these used 33 vCPU-minutes."]}}